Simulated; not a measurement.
{"formula": "Pt3In", "space_group": "Pm-3m", "property": "relaxed structure and formation energy", "method": {"name": "r²SCAN", "program": "our DFT code", "known_error": "On alloys and other crystals with few anions or none in our tests, it missed measured formation enthalpies by 0.05 eV per atom and volumes by 1.5% on average."}, "notes": ["A learned potential took the relaxation's first steps, and DFT finished it. No distortion of lower symmetry was looked for, except any that an order of spins or orbitals brings, so the crystal may be unstable against one.", "The values with spin–orbit coupling rest on a further run, with no atom moved. All the others leave it out. In our tests on six compounds, our DFT code and VASP differed by 0.01 eV per atom on average in the coupling's effect on the formation energy.", "The hull is built from a list of measured and predicted phases of these elements, in the same method. Most of those were relaxed by a learned potential and then loosely by DFT, which in a few left the potential's cell as it was.", "In our tests the cohesive energies of 22 transition metals missed by 0.4 eV per atom on average, and a compound carries its elements' errors in proportion.", "The states at the Fermi level are averaged over about 0.1 eV.", "The formation energy is relative to fcc Pt and tetragonal In."], "values": {"formation_energy_eV_per_atom": -0.433, "energy_above_hull_meV_per_atom": 0, "cohesive_energy_eV_per_atom": 5.29, "band_gap_eV": 0.0, "states_at_fermi_level_per_eV_per_atom": 0.78, "unenhanced_sommerfeld_coefficient_mJ_per_K2_per_mol_of_atoms": 1.83, "density_g_per_cm3": 17.97, "volume_Å3_per_atom": 16.17, "magnetic_order": "none", "formation_energy_with_spin_orbit_eV_per_atom": -0.402, "band_gap_with_spin_orbit_eV": 0.0, "states_at_fermi_level_with_spin_orbit_per_eV_per_atom": 0.7, "dimensions_of_bonding": 3, "is_polar": false, "nearest_neighbours_Å": {"Pt–In": 2.84, "Pt–Pt": 2.84}, "neighbours": {"Pt": "8 Pt at 2.84 Å and 4 In at 2.84 Å [cuboctahedron]", "In": "12 Pt at 2.84 Å [cuboctahedron]"}, "lowest_mixture_of_other_formulas": [{"formula": "Pt11In5", "space_group": "P2/m", "share_of_atoms": 0.571, "formation_energy_eV_per_atom": -0.478, "structure_is_from": "the Materials Project"}, {"formula": "Pt5In", "space_group": "Cmmm", "share_of_atoms": 0.429, "formation_energy_eV_per_atom": -0.285, "structure_is_from": "Alexandria"}], "energy_above_that_mixture_meV_per_atom": -38}, "measured": ["Measured at an unlisted temperature: a = 3.988 Å (Acta Geologica Sinica 71, 332, 1997; COD 9009698). The relaxed volume is 2.0% larger.", "Measured: Sommerfeld coefficient 2.07 mJ/(K²·mol of atoms) (Cu3Au type).", "Measured: band gap 0 eV (Cu3Au type, a metal, no gap).", "Measured: density 18.33 g/cm³ (yixunite).", "Measured: density 18.33 g/cm³ (yixunite, given as specific gravity).", "Measured: volume 15.86 Å³/atom (diffraction)."], "structure": {"cell": {"a": 4.014}, "sites": [["Pt", "3c", 0, 0.5, 0.5], ["In", "1a", 0, 0, 0]], "relaxed_in": "r²SCAN", "before_relaxation": {"source": "a measured one from the Crystallography Open Database", "space_group": "Pm-3m", "cell": {"a": 3.988}, "sites": [["Pt", "3c", 0, 0.5, 0.5], ["In", "1a", 0, 0, 0]]}}, "notes_on_the_results": {"notes": ["Learned potentials relaxed some other structures of this formula and put them higher, and DFT didn't calculate them, so one may still be lower. The nearest are in space groups I4/mmm and P6_3/mmc, and are estimated to lie about 30 and 45 meV per atom higher.", "The relaxed crystal is itself among the listed phases, one from the Materials Project, and the Materials Project or the COD lists a sample in its space group.", "No lower state came from starting with parallel or opposed spins."]}, "run_times": {"relaxation_and_ground_state": ["Our DFT code, r²SCAN single point, 10 runs: from 3 s (4 atoms, 500 k-points, light settings) to 55 s (8 atoms, 216 k-points, spin-polarised, light settings) on 4 vCPUs, summing to 3.8 min.", "Our DFT code, r²SCAN relaxation, 2 runs (4 atoms, 4 steps): 12 s (9×9×9 k-mesh) and 48 s (3,456 k-points) on 4 vCPUs (AMD EPYC).", "Our DFT code, r²SCAN single point with band energies (4 atoms, 686 k-points, bands at 140 k-points): 8 s on 4 vCPUs (Intel Xeon).", "Our DFT code, r²SCAN single point with density of states (4 atoms, 2,000 k-points): 11 s on 4 vCPUs (Intel Xeon).", "Our DFT code, r²SCAN+SOC single point with density of states (4 atoms, 2,000 k-points): 18 s on 16 vCPUs (Intel Xeon).", "Together these used 25 vCPU-minutes."]}}